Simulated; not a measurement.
{"material": "amorphous Ga₁O₁.₂₉N₀.₁₄ on InAs", "family": "amorphous insulators on silicon, germanium and other cubic channels", "design": {"channel": "InAs", "host": "Ga", "guest": null, "share": 0.3, "nitrogen": 0.1}, "what": "one periodic stack of amorphous Ga₁O₁.₂₉N₀.₁₄ and InAs(001), with two interfaces", "formula": "Ga76In48As40N12O108", "method": "A stack is periodic, with two abrupt interfaces on InAs(001), and has no native oxide, interlayer, hydrogen or fixed charge. Both of the channel's faces end in In. The insulator has just enough extra anions to take the electrons of the faces' cut bonds. The insulator was melted and quenched between the faces by the learned potential PET-MAD, with every mass set to 25 u, under restraints that keep the channel whole, its back bonds free of anions, the anions apart and the film unpolarised. Then r²SCAN relaxed it for up to about eight steps at one k-point, with the channel's inner planes held, and lined up the two sides by the potentials at their atoms. The insulator's edges are medians over 6 cells of the glass alone, which PET-MAD quenched and r²SCAN relaxed. They are from PBE0 with 1/ε∞ of exact exchange, in one snapshot of PET-MAD's zero-point and 300 K vibrations. The channel's edges are HSE06's at r²SCAN's lattice, with the valence edge raised as spin–orbit coupling raises r²SCAN's. The code is our DFT code, but for the channel's lattice and spin–orbit shift and the glass's ε∞, which are VASP's.", "check_against_measurements": {"summary": "This method failed its check, against internal photoemission from one group on 12 channels and photoemission from seven groups on silicon. Between channels, a change in the insulator's conduction edge over the channel's valence edge was 0.68 eV off (root mean square), where 0.5 was allowed and predicting no change gives 0.70. A change of insulator was 0.69 eV off for electrons, against 0.64, and 0.87 for holes, against 0.92. Without silica, both were about twice as far off as predicting no change. Against internal photoemission, the conduction edges of insulators other than silica lay 0.5 eV too low on silicon, on average, and 0.5 eV too high on germanium. Barriers for holes were 0.7 eV too high on average, and Al₂O₃'s and HfO₂'s on silicon 0.9 to 2.3 eV too high. Nine of the alloy channels weren't compared, SiGe among them. The channel's gap, which the barrier for electrons subtracts, is unchecked, as are the density, the permittivity and the bonds.", "properties": {}}, "caveats": ["The potential feels no long-range field, and it sets where the ions near the interface end up, and so the interface's dipole. Melting eight pairs again in r²SCAN moved their mean barriers by up to 0.7 eV, and the standard errors leave that out.", "A stack has a gap if r²SCAN gives it over 0.3 eV at its one k-point. The others are averaged in, and the mean is unsound if they are the majority.", "By our own rule, a cell is partly crystallised if its cations' strongest Bragg peak is over half a perfect crystal's. Glassy ones have 0.15 to 0.4 of it, and some lie between.", "The hybrid's gaps of these glasses can miss those of real films by about 2 eV either way. Silica's is 9.9 eV against a measured 8.9 (Afanas'ev and Stesmans, 2000)."], "this_stack": {"electron_barrier_ev": 1.22, "hole_barrier_ev": 2.833, "r2scan_gap_at_one_k_point_ev": 0.948}, "mean_of_all_stacks": {"electron_barrier_ev": 1.185, "hole_barrier_ev": 2.867, "percent_with_a_gap": 100.0}, "partly_crystallised": false, "strongest_bragg_peak_of_the_cations": 0.164, "mean_atom_of_the_channel_faces": {"bonds_to_insulator_anions": 2.312, "bonds_to_insulator_cations": 0.375, "bonds_along_the_face": 0.0, "share_with_under_four_bonds": 0.0}, "largest_force_left_ev_angstrom": 0.563, "quench_ps": 15.0, "structure_from_learned_potential": {"lattice_angstrom": [[12.219, 0.0, 0.0], [0.0, 12.219, 0.0], [0.0, 0.0, 33.961]], "sites_fractional": [["In", 0.9893, 0.9634, 0.462], ["In", 0.2948, 0.2773, 0.4496], ["In", 0.0118, 0.5223, 0.4495], ["In", 0.2799, 0.7722, 0.4533], ["In", 0.5149, 0.9877, 0.4642], ["In", 0.7801, 0.2938, 0.4464], ["In", 0.5067, 0.4952, 0.4277], ["In", 0.7658, 0.7562, 0.4294], ["As", 0.1362, 0.3807, 0.4103], ["As", 0.3899, 0.1179, 0.4099], ["As", 0.1365, 0.8861, 0.4097], ["As", 0.3746, 0.6391, 0.4013], ["As", 0.6384, 0.3625, 0.3945], ["As", 0.888, 0.125, 0.4113], ["As", 0.6193, 0.8877, 0.402], ["As", 0.8952, 0.6236, 0.3961], ["In", 0.004, 0.2492, 0.3628], ["In", 0.2554, 0.0097, 0.3616], ["In", 0.0167, 0.7658, 0.3586], ["In", 0.2498, 0.5024, 0.3598], ["In", 0.4946, 0.2385, 0.358], ["In", 0.7584, 0.0116, 0.3616], ["In", 0.5052, 0.758, 0.3575], ["In", 0.7564, 0.5039, 0.3558], ["As", 0.125, 0.125, 0.3148], ["As", 0.375, 0.375, 0.3148], ["As", 0.125, 0.625, 0.3148], ["As", 0.375, 0.875, 0.3148], ["As", 0.625, 0.125, 0.3148], ["As", 0.875, 0.375, 0.3148], ["As", 0.625, 0.625, 0.3148], ["As", 0.875, 0.875, 0.3148], ["In", 0.0, 0.0, 0.2698], ["In", 0.25, 0.25, 0.2698], ["In", 0.0, 0.5, 0.2698], ["In", 0.25, 0.75, 0.2698], ["In", 0.5, 0.0, 0.2698], ["In", 0.75, 0.25, 0.2698], ["In", 0.5, 0.5, 0.2698], ["In", 0.75, 0.75, 0.2698], ["As", 0.125, 0.375, 0.2249], ["As", 0.375, 0.125, 0.2249], ["As", 0.125, 0.875, 0.2249], ["As", 0.375, 0.625, 0.2249], ["As", 0.625, 0.375, 0.2249], ["As", 0.875, 0.125, 0.2249], ["As", 0.625, 0.875, 0.2249], ["As", 0.875, 0.625, 0.2249], ["In", 0.0, 0.25, 0.1799], ["In", 0.25, 0.0, 0.1799], ["In", 0.0, 0.75, 0.1799], ["In", 0.25, 0.5, 0.1799], ["In", 0.5, 0.25, 0.1799], ["In", 0.75, 0.0, 0.1799], ["In", 0.5, 0.75, 0.1799], ["In", 0.75, 0.5, 0.1799], ["As", 0.125, 0.125, 0.1349], ["As", 0.375, 0.375, 0.1349], ["As", 0.125, 0.625, 0.1349], ["As", 0.375, 0.875, 0.1349], ["As", 0.625, 0.125, 0.1349], ["As", 0.875, 0.375, 0.1349], ["As", 0.625, 0.625, 0.1349], ["As", 0.875, 0.875, 0.1349], ["In", 0.0005, 0.0028, 0.0871], ["In", 0.2452, 0.2542, 0.0875], ["In", 0.9964, 0.5024, 0.0882], ["In", 0.238, 0.7615, 0.0898], ["In", 0.4966, 0.0042, 0.09], ["In", 0.7578, 0.2442, 0.0901], ["In", 0.4952, 0.5001, 0.091], ["In", 0.7469, 0.7563, 0.0897], ["As", 0.1135, 0.3733, 0.0405], ["As", 0.3723, 0.125, 0.042], ["As", 0.1296, 0.8858, 0.0386], ["As", 0.3617, 0.6264, 0.0492], ["As", 0.6261, 0.3736, 0.0485], ["As", 0.8934, 0.1442, 0.0422], ["As", 0.6278, 0.8882, 0.0458], ["As", 0.8826, 0.6451, 0.0434], ["In", 0.9997, 0.2797, 0.9776], ["In", 0.2703, 0.9994, 0.9883], ["In", 0.9989, 0.7729, 0.9882], ["In", 0.2189, 0.5304, 0.0029], ["In", 0.5329, 0.2224, 0.0046], ["In", 0.7737, 0.0053, 0.0034], ["In", 0.4854, 0.7589, 0.0099], ["In", 0.7252, 0.5353, 0.0121], ["O", 0.8234, 0.1385, 0.8524], ["O", 0.2519, 0.3003, 0.6383], ["O", 0.7598, 0.9094, 0.8843], ["O", 0.1594, 0.6866, 0.4809], ["N", 0.3528, 0.0222, 0.9279], ["N", 0.515, 0.6694, 0.7548], ["Ga", 0.7347, 0.6788, 0.7179], ["O", 0.0553, 0.1477, 0.5005], ["Ga", 0.0906, 0.1885, 0.7355], ["Ga", 0.4581, 0.3008, 0.8314], ["O", 0.5823, 0.8504, 0.8051], ["O", 0.9014, 0.4333, 0.9553], ["N", 0.7218, 0.2617, 0.7022], ["Ga", 0.7798, 0.4245, 0.9233], ["O", 0.6069, 0.3241, 0.8384], ["Ga", 0.787, 0.4917, 0.6086], ["Ga", 0.9349, 0.1205, 0.6007], ["O", 0.8314, 0.3695, 0.6382], ["O", 0.0264, 0.5455, 0.8888], ["O", 0.6456, 0.1244, 0.7925], ["O", 0.8735, 0.4247, 0.4677], ["O", 0.1568, 0.1605, 0.7822], ["O", 0.5112, 0.1866, 0.715], ["O", 0.5393, 0.9695, 0.7407], ["Ga", 0.9797, 0.0105, 0.9363], ["Ga", 0.8661, 0.9882, 0.8498], ["O", 0.021, 0.8697, 0.5186], ["O", 0.2253, 0.4904, 0.6792], ["O", 0.7915, 0.9203, 0.8032], ["Ga", 0.3882, 0.5863, 0.918], ["Ga", 0.6604, 0.9659, 0.7773], ["O", 0.9759, 0.5909, 0.5052], ["O", 0.7538, 0.5173, 0.5442], ["Ga", 0.2544, 0.3836, 0.5913], ["Ga", 0.649, 0.6629, 0.6338], ["Ga", 0.0595, 0.7167, 0.5188], ["O", 0.3635, 0.8271, 0.7443], ["Ga", 0.3957, 0.1692, 0.9221], ["O", 0.388, 0.0005, 0.8102], ["O", 0.7594, 0.0284, 0.7363], ["O", 0.5465, 0.1333, 0.4991], ["Ga", 0.1739, 0.1804, 0.5351], ["O", 0.3499, 0.7163, 0.5605], ["N", 0.4711, 0.419, 0.695], ["Ga", 0.5187, 0.8189, 0.7284], ["Ga", 0.1168, 0.2345, 0.6504], ["Ga", 0.4543, 0.879, 0.8332], ["Ga", 0.0756, 0.4164, 0.8626], ["O", 0.3411, 0.0603, 0.7215], ["Ga", 0.541, 0.3737, 0.5987], ["O", 0.0905, 0.6209, 0.9747], ["O", 0.5174, 0.3278, 0.5444], ["Ga", 0.9373, 0.5461, 0.7377], ["Ga", 0.5872, 0.4756, 0.8589], ["O", 0.1689, 0.3287, 0.5511], ["O", 0.9377, 0.507, 0.5844], ["Ga", 0.9532, 0.0276, 0.6804], ["Ga", 0.6259, 0.9666, 0.8869], ["O", 0.1336, 0.4752, 0.6028], ["Ga", 0.8923, 0.9786, 0.7624], ["O", 0.6378, 0.0437, 0.6643], ["Ga", 0.401, 0.8634, 0.9272], ["Ga", 0.8864, 0.7459, 0.7895], ["Ga", 0.0048, 0.6902, 0.8731], ["O", 0.2972, 0.6051, 0.8752], ["O", 0.0843, 0.5061, 0.7368], ["Ga", 0.3262, 0.9612, 0.7614], ["O", 0.6346, 0.0446, 0.5772], ["O", 0.1931, 0.0942, 0.5775], ["O", 0.5886, 0.806, 0.547], ["O", 0.3832, 0.2244, 0.7919], ["Ga", 0.4049, 0.7417, 0.6586], ["Ga", 0.1032, 0.8442, 0.741], ["O", 0.2389, 0.274, 0.7212], ["N", 0.9502, 0.8364, 0.7488], ["O", 0.6099, 0.4909, 0.4776], ["O", 0.9956, 0.9708, 0.6044], ["Ga", 0.5728, 0.3092, 0.686], ["O", 0.8763, 0.6543, 0.7028], ["O", 0.5248, 0.529, 0.9047], ["O", 0.6605, 0.1176, 0.977], ["O", 0.1293, 0.9811, 0.9457], ["Ga", 0.7207, 0.1781, 0.6541], ["O", 0.1382, 0.4744, 0.8177], ["O", 0.7987, 0.8588, 0.5569], ["O", 0.6288, 0.4909, 0.6085], ["O", 0.4049, 0.4017, 0.468], ["O", 0.198, 0.0567, 0.8526], ["Ga", 0.6148, 0.6995, 0.7947], ["Ga", 0.2176, 0.9888, 0.9023], ["O", 0.2406, 0.9024, 0.6098], ["N", 0.5923, 0.2516, 0.6304], ["O", 0.272, 0.8427, 0.8944], ["Ga", 0.6796, 0.1622, 0.7409], ["O", 0.3987, 0.9623, 0.5516], ["O", 0.6235, 0.6199, 0.8389], ["N", 0.9563, 0.1614, 0.9364], ["O", 0.0947, 0.0852, 0.6606], ["N", 0.8672, 0.0833, 0.5524], ["Ga", 0.4971, 0.4359, 0.5093], ["N", 0.6017, 0.1106, 0.8829], ["Ga", 0.3192, 0.1269, 0.8301], ["Ga", 0.3671, 0.2062, 0.7375], ["Ga", 0.7136, 0.9138, 0.675], ["O", 0.6843, 0.494, 0.9549], ["O", 0.1642, 0.7072, 0.7341], ["O", 0.2254, 0.3864, 0.8751], ["O", 0.413, 0.1666, 0.5798], ["O", 0.6694, 0.8282, 0.6317], ["Ga", 0.2848, 0.4921, 0.8373], ["O", 0.2829, 0.2385, 0.9466], ["Ga", 0.3515, 0.4235, 0.6606], ["O", 0.025, 0.2428, 0.6062], ["O", 0.6698, 0.9704, 0.4945], ["O", 0.2686, 0.7006, 0.6389], ["O", 0.5004, 0.6803, 0.6213], ["N", 0.8809, 0.9079, 0.9657], ["Ga", 0.3653, 0.6954, 0.7712], ["O", 0.3035, 0.1984, 0.5042], ["Ga", 0.8987, 0.2219, 0.8913], ["Ga", 0.6905, 0.0949, 0.5258], ["O", 0.5134, 0.2486, 0.9433], ["O", 0.756, 0.2803, 0.9104], ["O", 0.3779, 0.8626, 0.9812], ["O", 0.4734, 0.861, 0.6778], ["O", 0.3742, 0.6405, 0.6976], ["Ga", 0.4774, 0.0257, 0.6906], ["O", 0.3135, 0.4942, 0.9509], ["O", 0.7529, 0.6802, 0.7726], ["O", 0.106, 0.3947, 0.9465], ["Ga", 0.6476, 0.1853, 0.9288], ["Ga", 0.1098, 0.0391, 0.8084], ["O", 0.9725, 0.9528, 0.8854], ["O", 0.7207, 0.7074, 0.9141], ["Ga", 0.198, 0.6407, 0.6852], ["Ga", 0.5307, 0.1184, 0.6112], ["Ga", 0.8807, 0.476, 0.5215], ["Ga", 0.6799, 0.184, 0.8431], ["Ga", 0.1464, 0.3948, 0.7103], ["O", 0.5071, 0.571, 0.5362], ["O", 0.8513, 0.8609, 0.4672], ["O", 0.7449, 0.4889, 0.875], ["N", 0.033, 0.2922, 0.6956], ["O", 0.4227, 0.0456, 0.6388], ["Ga", 0.6529, 0.5941, 0.5163], ["O", 0.2802, 0.5843, 0.7877], ["O", 0.112, 0.7246, 0.8369], ["Ga", 0.9554, 0.7774, 0.6878], ["Ga", 0.2319, 0.7606, 0.5911], ["O", 0.6319, 0.6117, 0.6867], ["Ga", 0.041, 0.5967, 0.6097], ["Ga", 0.7383, 0.8421, 0.5073], ["O", 0.4593, 0.7106, 0.9359], ["Ga", 0.4341, 0.595, 0.5835], ["O", 0.962, 0.3272, 0.8623], ["O", 0.8671, 0.9011, 0.6719], ["O", 0.8708, 0.7144, 0.8449], ["Ga", 0.5014, 0.5623, 0.7121], ["Ga", 0.9304, 0.9369, 0.5558], ["O", 0.0774, 0.8817, 0.6833], ["O", 0.9374, 0.3392, 0.5377], ["Ga", 0.6074, 0.6246, 0.9394], ["O", 0.4162, 0.8456, 0.4816], ["Ga", 0.2456, 0.3692, 0.9288], ["Ga", 0.3262, 0.0333, 0.5908], ["Ga", 0.0304, 0.3766, 0.579], ["O", 0.7006, 0.7081, 0.4858], ["O", 0.8433, 0.4398, 0.7299], ["Ga", 0.8308, 0.8225, 0.9224], ["Ga", 0.2492, 0.7386, 0.8571], ["O", 0.9823, 0.0758, 0.7302], ["Ga", 0.4402, 0.1943, 0.5291], ["O", 0.7733, 0.2059, 0.4988], ["O", 0.0991, 0.7043, 0.573], ["O", 0.9549, 0.7329, 0.9221], ["O", 0.9673, 0.0194, 0.8082], ["Ga", 0.1261, 0.5922, 0.782], ["Ga", 0.4409, 0.8289, 0.5371], ["Ga", 0.8643, 0.3445, 0.6903], ["O", 0.7891, 0.6362, 0.6222], ["O", 0.1789, 0.9353, 0.7741], ["O", 0.0547, 0.666, 0.6579], ["O", 0.5073, 0.8769, 0.8839], ["O", 0.974, 0.6208, 0.783], ["O", 0.3879, 0.21, 0.8673], ["Ga", 0.7548, 0.6383, 0.8672], ["O", 0.6151, 0.661, 0.9919], ["O", 0.3616, 0.7678, 0.8217], ["Ga", 0.0213, 0.5211, 0.9429], ["O", 0.4343, 0.448, 0.8336], ["Ga", 0.1221, 0.9546, 0.6348], ["Ga", 0.6624, 0.8914, 0.5836], ["O", 0.8605, 0.1195, 0.6481], ["O", 0.6778, 0.8198, 0.716], ["Ga", 0.9192, 0.1962, 0.5192], ["N", 0.3914, 0.4516, 0.6037]]}, "structure_after_r2scan": {"lattice_angstrom": [[12.219, 0.0, 0.0], [0.0, 12.219, 0.0], [0.0, 0.0, 33.961]], "sites_fractional": [["In", 0.9968, 0.9659, 0.4641], ["In", 0.2976, 0.2685, 0.4492], ["In", 0.9986, 0.507, 0.4504], ["In", 0.2738, 0.7648, 0.4533], ["In", 0.5179, 0.9654, 0.4667], ["In", 0.7749, 0.2808, 0.4477], ["In", 0.505, 0.4926, 0.4315], ["In", 0.7671, 0.7475, 0.4283], ["As", 0.1353, 0.3746, 0.4121], ["As", 0.3949, 0.1103, 0.4104], ["As", 0.1373, 0.8862, 0.4104], ["As", 0.3741, 0.6343, 0.4028], ["As", 0.635, 0.3608, 0.397], ["As", 0.8905, 0.1225, 0.4116], ["As", 0.6197, 0.8817, 0.4029], ["As", 0.8978, 0.6169, 0.3952], ["In", 0.0039, 0.249, 0.3627], ["In", 0.2571, 0.0102, 0.3616], ["In", 0.017, 0.7653, 0.3591], ["In", 0.2472, 0.4995, 0.3606], ["In", 0.4935, 0.2377, 0.3584], ["In", 0.758, 0.0118, 0.362], ["In", 0.5018, 0.7541, 0.3578], ["In", 0.7522, 0.4998, 0.3564], ["As", 0.125, 0.125, 0.3148], ["As", 0.375, 0.375, 0.3148], ["As", 0.125, 0.625, 0.3148], ["As", 0.375, 0.875, 0.3148], ["As", 0.625, 0.125, 0.3148], ["As", 0.875, 0.375, 0.3148], ["As", 0.625, 0.625, 0.3148], ["As", 0.875, 0.875, 0.3148], ["In", 0.0, 0.0, 0.2698], ["In", 0.25, 0.25, 0.2698], ["In", 0.0, 0.5, 0.2698], ["In", 0.25, 0.75, 0.2698], ["In", 0.5, 0.0, 0.2698], ["In", 0.75, 0.25, 0.2698], ["In", 0.5, 0.5, 0.2698], ["In", 0.75, 0.75, 0.2698], ["As", 0.125, 0.375, 0.2249], ["As", 0.375, 0.125, 0.2249], ["As", 0.125, 0.875, 0.2249], ["As", 0.375, 0.625, 0.2249], ["As", 0.625, 0.375, 0.2249], ["As", 0.875, 0.125, 0.2249], ["As", 0.625, 0.875, 0.2249], ["As", 0.875, 0.625, 0.2249], ["In", 0.0, 0.25, 0.1799], ["In", 0.25, 0.0, 0.1799], ["In", 0.0, 0.75, 0.1799], ["In", 0.25, 0.5, 0.1799], ["In", 0.5, 0.25, 0.1799], ["In", 0.75, 0.0, 0.1799], ["In", 0.5, 0.75, 0.1799], ["In", 0.75, 0.5, 0.1799], ["As", 0.125, 0.125, 0.1349], ["As", 0.375, 0.375, 0.1349], ["As", 0.125, 0.625, 0.1349], ["As", 0.375, 0.875, 0.1349], ["As", 0.625, 0.125, 0.1349], ["As", 0.875, 0.375, 0.1349], ["As", 0.625, 0.625, 0.1349], ["As", 0.875, 0.875, 0.1349], ["In", 0.0016, 0.0012, 0.0866], ["In", 0.2431, 0.2558, 0.0881], ["In", 0.9979, 0.4999, 0.0885], ["In", 0.2373, 0.7605, 0.0895], ["In", 0.4935, 0.0065, 0.0902], ["In", 0.7532, 0.2478, 0.0898], ["In", 0.4953, 0.4984, 0.0906], ["In", 0.7466, 0.7556, 0.0901], ["As", 0.1052, 0.3639, 0.0416], ["As", 0.3605, 0.1183, 0.043], ["As", 0.1208, 0.8758, 0.0379], ["As", 0.3554, 0.6191, 0.0498], ["As", 0.618, 0.3682, 0.0468], ["As", 0.8855, 0.1394, 0.0425], ["As", 0.6238, 0.8864, 0.0476], ["As", 0.8763, 0.6373, 0.0448], ["In", 0.9761, 0.2621, 0.9796], ["In", 0.2599, 0.9879, 0.9883], ["In", 0.9817, 0.7597, 0.989], ["In", 0.209, 0.5213, 0.0048], ["In", 0.516, 0.216, 0.0045], ["In", 0.7632, 0.0011, 0.003], ["In", 0.4812, 0.7557, 0.0139], ["In", 0.7175, 0.5322, 0.0118], ["O", 0.7934, 0.1264, 0.8557], ["O", 0.2349, 0.2712, 0.6403], ["O", 0.7276, 0.908, 0.8907], ["O", 0.1607, 0.6788, 0.4837], ["N", 0.3338, 0.0032, 0.9286], ["N", 0.4927, 0.6483, 0.756], ["Ga", 0.7172, 0.6629, 0.7205], ["O", 0.0443, 0.1146, 0.5016], ["Ga", 0.0774, 0.1505, 0.7348], ["Ga", 0.43, 0.2796, 0.8314], ["O", 0.5548, 0.8321, 0.8046], ["O", 0.8805, 0.4187, 0.9594], ["N", 0.7046, 0.2384, 0.7026], ["Ga", 0.761, 0.4117, 0.9251], ["O", 0.5791, 0.3071, 0.8402], ["Ga", 0.7885, 0.4798, 0.6111], ["Ga", 0.9155, 0.0963, 0.6036], ["O", 0.8309, 0.3572, 0.6398], ["O", 0.0059, 0.527, 0.8926], ["O", 0.6206, 0.1143, 0.7927], ["O", 0.8599, 0.4164, 0.4705], ["O", 0.1468, 0.1157, 0.7832], ["O", 0.4831, 0.1639, 0.7123], ["O", 0.5183, 0.9499, 0.7406], ["Ga", 0.9616, 0.9938, 0.9377], ["Ga", 0.8343, 0.9768, 0.853], ["O", 0.0099, 0.8533, 0.5202], ["O", 0.2056, 0.4618, 0.6802], ["O", 0.7568, 0.9185, 0.8088], ["Ga", 0.3705, 0.5658, 0.9185], ["Ga", 0.6334, 0.952, 0.7781], ["O", 0.9707, 0.5773, 0.5064], ["O", 0.7458, 0.5221, 0.5482], ["Ga", 0.2469, 0.3466, 0.5917], ["Ga", 0.6342, 0.6304, 0.6351], ["Ga", 0.0524, 0.7039, 0.5179], ["O", 0.3418, 0.8037, 0.7454], ["Ga", 0.3748, 0.1505, 0.9193], ["O", 0.3531, 0.9814, 0.8079], ["O", 0.7429, 0.0112, 0.7398], ["O", 0.5459, 0.1092, 0.5017], ["Ga", 0.1741, 0.1456, 0.5325], ["O", 0.3322, 0.6837, 0.5617], ["N", 0.4529, 0.3953, 0.6973], ["Ga", 0.4953, 0.7992, 0.7292], ["Ga", 0.0985, 0.2051, 0.6523], ["Ga", 0.4252, 0.8646, 0.8314], ["Ga", 0.0529, 0.3993, 0.8656], ["O", 0.3157, 0.0356, 0.7216], ["Ga", 0.5389, 0.3552, 0.6008], ["O", 0.0748, 0.6045, 0.9776], ["O", 0.5176, 0.3086, 0.5463], ["Ga", 0.9177, 0.5221, 0.7381], ["Ga", 0.5642, 0.4567, 0.8601], ["O", 0.1604, 0.2875, 0.5526], ["O", 0.9286, 0.4821, 0.5826], ["Ga", 0.9328, 0.979, 0.6822], ["Ga", 0.5916, 0.955, 0.8872], ["O", 0.1271, 0.4439, 0.5992], ["Ga", 0.8682, 0.9603, 0.7687], ["O", 0.6186, 0.0162, 0.6647], ["Ga", 0.3816, 0.8419, 0.9283], ["Ga", 0.869, 0.7157, 0.793], ["Ga", 0.9826, 0.6713, 0.8772], ["O", 0.2764, 0.5852, 0.8768], ["O", 0.0621, 0.4739, 0.7383], ["Ga", 0.2893, 0.935, 0.76], ["O", 0.6304, 0.0182, 0.5799], ["O", 0.197, 0.0444, 0.5698], ["O", 0.5797, 0.7454, 0.5463], ["O", 0.3587, 0.2094, 0.7901], ["Ga", 0.3868, 0.718, 0.6587], ["Ga", 0.0583, 0.8083, 0.7372], ["O", 0.2127, 0.2441, 0.7231], ["N", 0.9219, 0.8209, 0.7597], ["O", 0.6036, 0.501, 0.4819], ["O", 0.9825, 0.9501, 0.6062], ["Ga", 0.5528, 0.2832, 0.6863], ["O", 0.8619, 0.6408, 0.7081], ["O", 0.5066, 0.5088, 0.9068], ["O", 0.6431, 0.1092, 0.9784], ["O", 0.1093, 0.964, 0.9456], ["Ga", 0.7043, 0.1451, 0.6569], ["O", 0.116, 0.4523, 0.8199], ["O", 0.791, 0.8335, 0.5584], ["O", 0.63, 0.4731, 0.6136], ["O", 0.4105, 0.3865, 0.4704], ["O", 0.171, 0.0233, 0.8528], ["Ga", 0.5913, 0.681, 0.7961], ["Ga", 0.1999, 0.9664, 0.9028], ["O", 0.2292, 0.8757, 0.6145], ["N", 0.582, 0.2272, 0.6313], ["O", 0.2492, 0.8178, 0.8988], ["Ga", 0.6769, 0.1467, 0.7441], ["O", 0.4301, 0.8985, 0.5734], ["O", 0.5993, 0.6013, 0.8404], ["N", 0.9296, 0.1425, 0.9385], ["O", 0.085, 0.0563, 0.6644], ["N", 0.8544, 0.0631, 0.5539], ["Ga", 0.5031, 0.4217, 0.5116], ["N", 0.5683, 0.1001, 0.8838], ["Ga", 0.2771, 0.1109, 0.8244], ["Ga", 0.3465, 0.1817, 0.7367], ["Ga", 0.6824, 0.879, 0.6695], ["O", 0.6688, 0.4875, 0.9562], ["O", 0.1333, 0.6782, 0.7312], ["O", 0.2013, 0.3697, 0.8785], ["O", 0.4086, 0.1289, 0.5764], ["O", 0.642, 0.7947, 0.6268], ["Ga", 0.2615, 0.4717, 0.8396], ["O", 0.2649, 0.2175, 0.9473], ["Ga", 0.3344, 0.3957, 0.662], ["O", 0.0113, 0.2137, 0.6072], ["O", 0.6589, 0.938, 0.5041], ["O", 0.2495, 0.6722, 0.6392], ["O", 0.4805, 0.6427, 0.6255], ["N", 0.866, 0.8936, 0.9687], ["Ga", 0.3445, 0.6744, 0.7733], ["O", 0.3023, 0.1808, 0.503], ["Ga", 0.872, 0.2067, 0.8939], ["Ga", 0.6883, 0.0722, 0.5289], ["O", 0.4895, 0.2335, 0.9434], ["O", 0.7338, 0.2673, 0.9141], ["O", 0.3731, 0.8527, 0.983], ["O", 0.4505, 0.8392, 0.6783], ["O", 0.3526, 0.6172, 0.6986], ["Ga", 0.4545, 0.0075, 0.692], ["O", 0.2954, 0.4757, 0.9526], ["O", 0.7304, 0.6611, 0.775], ["O", 0.0855, 0.3741, 0.9502], ["Ga", 0.6238, 0.1717, 0.9292], ["Ga", 0.0845, 0.9943, 0.8086], ["O", 0.9319, 0.92, 0.8893], ["O", 0.6999, 0.6972, 0.9142], ["Ga", 0.1864, 0.6128, 0.6859], ["Ga", 0.5211, 0.091, 0.6116], ["Ga", 0.8678, 0.4678, 0.5238], ["Ga", 0.6513, 0.1695, 0.844], ["Ga", 0.1236, 0.3656, 0.7104], ["O", 0.497, 0.5443, 0.5428], ["O", 0.8547, 0.8663, 0.4636], ["O", 0.7236, 0.4713, 0.8765], ["N", 0.0121, 0.261, 0.6973], ["O", 0.4044, 0.0345, 0.6409], ["Ga", 0.6408, 0.6071, 0.5222], ["O", 0.2562, 0.5649, 0.7889], ["O", 0.0877, 0.7105, 0.842], ["Ga", 0.9097, 0.7213, 0.6648], ["Ga", 0.2195, 0.739, 0.5919], ["O", 0.6172, 0.5889, 0.6895], ["Ga", 0.0402, 0.5669, 0.6035], ["Ga", 0.7614, 0.8293, 0.5049], ["O", 0.4399, 0.6918, 0.9362], ["Ga", 0.4122, 0.5644, 0.5863], ["O", 0.9382, 0.3122, 0.8665], ["O", 0.8353, 0.8603, 0.6676], ["O", 0.8499, 0.6922, 0.8477], ["Ga", 0.4829, 0.5412, 0.713], ["Ga", 0.9195, 0.9167, 0.5576], ["O", 0.037, 0.8497, 0.6805], ["O", 0.927, 0.3181, 0.5365], ["Ga", 0.5882, 0.6153, 0.9402], ["O", 0.4043, 0.8363, 0.4876], ["Ga", 0.2249, 0.3498, 0.9317], ["Ga", 0.3263, 0.9967, 0.5919], ["Ga", 0.0221, 0.3441, 0.5773], ["O", 0.7182, 0.6966, 0.4858], ["O", 0.8241, 0.4154, 0.7306], ["Ga", 0.8171, 0.8168, 0.9219], ["Ga", 0.2267, 0.7187, 0.8596], ["O", 0.9656, 0.041, 0.7309], ["Ga", 0.4389, 0.1806, 0.5283], ["O", 0.7658, 0.1822, 0.4985], ["O", 0.0888, 0.6849, 0.5723], ["O", 0.9319, 0.7132, 0.926], ["O", 0.9418, 0.0163, 0.8131], ["Ga", 0.1051, 0.5619, 0.7816], ["Ga", 0.4328, 0.7872, 0.539], ["Ga", 0.8508, 0.3196, 0.6912], ["O", 0.7893, 0.6247, 0.6315], ["O", 0.1448, 0.8977, 0.7708], ["O", 0.0297, 0.6312, 0.6518], ["O", 0.4775, 0.8621, 0.8824], ["O", 0.9545, 0.5921, 0.7845], ["O", 0.352, 0.1861, 0.8644], ["Ga", 0.7304, 0.6207, 0.8691], ["O", 0.6043, 0.6562, 0.9926], ["O", 0.3358, 0.7487, 0.8231], ["Ga", 0.0039, 0.5028, 0.9466], ["O", 0.4084, 0.4271, 0.8356], ["Ga", 0.1076, 0.9295, 0.6367], ["Ga", 0.6388, 0.8608, 0.578], ["O", 0.8454, 0.0872, 0.6516], ["O", 0.6533, 0.7992, 0.7148], ["Ga", 0.9084, 0.1746, 0.5197], ["N", 0.3808, 0.4183, 0.6063]]}, "definitions": "The barrier for holes is the channel's valence edge less the insulator's, and that for electrons is the insulator's conduction edge less the channel's. By our own rule, the glass's valence edge passes over one filled level for every 20 anions, which in oxides usually puts it 0.2 to 0.7 eV under the highest, and with nitrogen can put it further. Its conduction edge passes over up to as many empty levels that are spread over fewer than ten atoms.", "run_times": ["r²SCAN and HSE06 on the channel's crystal in our DFT code (8 atoms): 52 s on 16 vCPUs (AMD EPYC).", "melt, quench and vibrations of the glass with PET-MAD, 6 runs (124 atoms): 2,705 to 3,780 s each on 4 vCPUs (AMD EPYC).", "r²SCAN relaxation of the glass in our DFT code, 6 runs (124 atoms): 162 to 2,187 s each on 16 vCPUs (AMD EPYC, Intel Xeon).", "levels of the glass in our DFT code, once with HSE06 and twice with dielectric-dependent PBE0, 6 runs (124 atoms): 413 to 1,172 s each on 16 vCPUs (AMD EPYC, Intel Xeon).", "melt and quench of the insulator on the channel with PET-MAD, 10 runs (284 atoms): 1,095 to 2,236 s each on 16 vCPUs (AMD EPYC, Intel Xeon).", "r²SCAN relaxation of the stack in our DFT code, 10 runs (284 atoms): 265 to 1,546 s each on 16 vCPUs (AMD EPYC, Intel Xeon)."]}